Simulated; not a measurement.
{"formula": "Sc3MgO", "space_group": "Cm", "property": "orbital make-up of the electronic states", "method": {"name": "r²SCAN, with Löwdin's projections of the states", "program": "our DFT code", "known_error": "In our tests on 61 crystals, our DFT code and VASP agreed within 0.05 eV on a centre and 1 point on a share nine times in ten, but another choice of orbitals often changes a share by 10 to 60% of itself, and typically moves a centre by 0.1 eV, or by 0.3 for an early metal's d and 0.7 for a metal's p."}, "notes": ["Our DFT code projects the states on free atoms' orbitals, made orthogonal by Löwdin's method, and our own script averages over energy, so counts and shares are approximate.", "A shell's centre is the mean energy of the middle 80% of its filled states, over all its element's atoms, and its marks are the means around their 10% and 90% points. Its count includes its share of the bonds, so a formally empty shell has one too.", "What a shell has below the lowest energy that is counted, as in the 2s bands of N, O and F, is left out, so its count can be short.", "Energies are from the Fermi level, and states are counted down to −12 eV. A shell may have gaps between its marks, so its centre is a mean and needn't be a level. Weight in a distant band can pull a mark far out, and the centre too.", "Densities of states are of both spins, and are converged to about 5%, except beside narrow peaks and in dips. Those at the Fermi level are averaged over about 0.1 eV, so beside a steep edge they take in its tail.", "The rest of the states lies in shells that aren't named, such as most elements' outer s, or in no orbital, as between the atoms. Most metals' empty p shells aren't projected on, so their neighbours' counts and shares take in part of that weight.", "The d shell of Sc is wide enough to take in part of the neighbours' states, so its weight in the filled states and at the Fermi level can be too high.", "The remaining notes are on the crystal's structure and ground state.", "r²SCAN can give a metal moments that are too large, or that the real one lacks, and can choose the wrong order."], "caution": "The crystal's structure or ground state is in some doubt; see the notes after the results.", "structure": {"cell": {"a": 10.6, "b": 6.417, "c": 5.928, "beta": 91.14}, "sites": [["Sc", "2a", 0, 0, 0], ["Sc", "2a", 0.2566, 0, 0.6934], ["Sc", "4b", 0.0053, 0.2416, 0.4837], ["Sc", "4b", 0.2609, 0.2532, 0.1989], ["Mg", "2a", 0.5077, 0, 0.0049], ["Mg", "2a", 0.7412, 0, 0.6885], ["O", "2a", 0.0632, 0, 0.6829], ["O", "2a", 0.8934, 0, 0.2998]], "relaxed_in": "r²SCAN", "starting_structure": "a calculated one from the Alexandria database"}, "values": {"filled_shells": {"Sc 3d": {"electrons_per_atom": 1.8, "centre_eV": -1.32, "lower_mark_eV": -5.9, "upper_mark_eV": -0.2}, "O 2p": {"electrons_per_atom": 4.9, "centre_eV": -6.24, "lower_mark_eV": -6.8, "upper_mark_eV": -5.2}}, "states_at_the_fermi_level_per_eV_per_atom": 0.76, "mean_states_per_eV_per_atom_in_ranges_from_the_fermi_level": {"−1.5 to 0 eV": 0.73, "−0.3 to 0 eV": 0.97, "0 to 0.3 eV": 0.64, "0 to 1.5 eV": 0.81}, "shares_at_the_fermi_level_percent": {"Sc 3d": 80, "O 2p": 1, "the rest": 19}, "states_at_the_fermi_level_per_eV_per_atom_of_its_element": {"Sc 3d": 1.02, "O 2p": 0.036}}, "ground_state": {"method": "r²SCAN", "program": "our DFT code", "energy_above_hull_meV_per_atom": 86, "magnetic_order": "ferromagnetic", "kind_of_order_is_decided_in_this_method": false}, "notes_on_the_results": {"notes": ["Within 1.5 eV of the Fermi level the density of states, per eV and atom and averaged over about 0.1 eV, is highest (1.19) at −0.30 eV. It stays above half of that from −1.03 to +0.13 eV. Within 1.5 eV of the Fermi level it is lowest (0.39) at the lower end of that range.", "The remaining notes are on the crystal's structure and ground state.", "The crystal lies 86 meV per atom above another structure of this formula, one from OQMD in space group Pm-3m.", "The magnetic order is undecided, since no order with opposed spins was tried."]}, "run_times": {"this_property": ["Our DFT code, r²SCAN single point with density of states (10 atoms, 294 k-points, 1,584-point k-mesh for the density of states, spin-polarised): 4.9 min on 16 vCPUs (Intel Xeon)."]}}